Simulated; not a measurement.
{"formula": "LaFe2Si2", "space_group": "I4/mmm", "property": "magnetic moments under pressure", "method": {"name": "r²SCAN, from cells of slightly less and more volume with the shape and atoms relaxed, at 0 K", "program": "dft", "known_error": "In our tests of r²SCAN on three strongly magnetic metals, the net moment's fall with pressure was within 12% of the measured one in two of them, but three times too small in YFe₂, and in 29 crystals whose d ln m/d ln V was 1 or more, another meta-GGA found no magnetic order in half, and typically differed by a factor of two in the rest."}, "notes": ["The remaining notes are on the crystal's structure and ground state.", "r²SCAN puts the magnetic metals Cr, Fe and Co too low in energy beside many of their compounds, so one that has been made can seem unstable, most of all where that element is among its competing phases.", "r²SCAN can give a metal moments that are too large, or that the real one lacks, and can choose the wrong order."], "caution": "Some of these results are doubtful; see the notes after them.", "values": {"log_moment_slope_with_log_volume": 1.18, "hydrostatic_bulk_modulus_GPa": 98.9}, "structure": {"cell": {"a": 4.116, "c": 10.124}, "sites": [["La", "2a", 0, 0, 0], ["Fe", "4d", 0, 0.5, 0.25], ["Si", "4e", 0, 0, 0.3687]], "relaxed_in": "r²SCAN", "starting_structure": "a calculated one from the Materials Project"}, "ground_state": {"method": "r²SCAN", "program": "dft", "energy_above_hull_meV_per_atom": 26, "magnetic_order": "antiferromagnetic"}, "notes_on_the_results": {"notes": ["With 2% less and more volume (steps of 0.02 in ln V), and the shape and atoms relaxed, in the same magnetic order, the pressure changes by +2.05 and −1.90 GPa, which is a bulk modulus of 98.9 GPa. Each 1% of volume changes a by 0.28% and c by 0.44%.", "The integral of the spin density's size, which is 1.13 μB per atom, changes by −2.52% when squeezed and by +2.19% when stretched, so d ln m/d ln V is 1.18.", "Its elastic constants didn't settle whether the structure is mechanically stable, and these results are for it with its symmetry kept.", "The remaining notes are on the crystal's structure and ground state.", "In its magnetic order, a distortion strains the crystal by up to 1.6%, which is averaged out in the structure that is given."]}, "run_times": {"this_property": ["r²SCAN relaxation in a fixed cell, 6 runs (10 atoms, 560 k-points, spin-polarised): from 13 s (1 step) to 23 s (3 steps) on 16 vCPUs, summing to 97 s."]}}